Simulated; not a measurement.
{"formula": "CuHg2AlS4", "space_group": "I-4", "property": "Seebeck coefficient against doping and temperature", "of": {"carriers": "holes"}, "method": {"name": "Boltzmann equation at a constant relaxation time, on HSE06's bands with spin–orbit coupling, as our own script fitted them to its levels and r²SCAN's", "program": "The DFT code and BoltzTraP2 26.3.1", "known_error": "In our tests on 16 doped crystals with gaps under 1 eV in r²SCAN, it missed 66 measured coefficients by 20 μV/K in the median, and nine in ten by under 70."}, "notes": ["BoltzTraP2 interpolated the bands from 259 k-points that symmetry leaves distinct, and misses further points near the edges by about 2 meV.", "Each mass is that of one parabolic band with as many holes and the same conductivity or Seebeck coefficient.", "The values without an axis are for grains of all orientations side by side.", "While one sign of carrier conducts, the coefficient depends on how the relaxation time changes with energy, and not on its length. The second set of values has scattering in proportion to the density of states, which in doped crystals missed measurements by more, nearly always falling short, and sometimes had the wrong sign.", "Doping only moves the Fermi level in the static crystal's bands, which is crude at 10²¹ per cm³. Phonon drag and polarons are left out, and whether the crystal can be so doped or so heated isn't calculated.", "The remaining notes are on the crystal's structure and ground state.", "r²SCAN puts Cu's and Ag's filled d levels too high, so such a compound's gap is typically 0.6 to 1.1 eV too narrow, and can close."], "caution": "Some of these results are doubtful; see the notes after them.", "structure": {"cell": {"a": 5.648, "c": 10.938}, "sites": [["Cu", "2a", 0, 0, 0], ["Hg", "2b", 0, 0, 0.5], ["Hg", "2c", 0, 0.5, 0.25], ["Al", "2d", 0, 0.5, 0.75], ["S", "8g", 0.2057, 0.2531, 0.8745]], "relaxed_in": "r²SCAN", "starting_structure": "a calculated one from the Alexandria database"}, "values": {"net_doping_per_cm3": [1e+18, 1e+19, 1e+20, 1e+21], "seebeck_coefficient_microvolt_per_K": {"300 K": [612, 415, 230, 84], "600 K": [717, 519, 324, 146], "900 K": [768, 572, 375, 187]}, "seebeck_coefficient_with_scattering_by_density_of_states_microvolt_per_K": {"300 K": [499, 306, 148, 45], "600 K": [631, 434, 244, 85], "900 K": [558, 496, 302, 122]}, "seebeck_coefficient_by_axis_microvolt_per_K": {"a": {"300 K": [609, 412, 228, 86], "600 K": [720, 522, 326, 151], "900 K": [772, 576, 379, 191]}, "c": {"300 K": [618, 421, 234, 79], "600 K": [713, 515, 319, 138], "900 K": [760, 564, 367, 178]}}, "conductivity_over_relaxation_time_1e18_per_ohm_m_s": {"300 K": [0.026, 0.26, 2.6, 24], "600 K": [0.024, 0.24, 2.4, 22], "900 K": [0.021, 0.21, 2.1, 19]}, "conductivity_over_relaxation_time_by_axis_1e18_per_ohm_m_s": {"a": {"300 K": [0.026, 0.26, 2.5, 24], "600 K": [0.024, 0.24, 2.4, 22], "900 K": [0.021, 0.21, 2.1, 20]}, "c": {"300 K": [0.026, 0.26, 2.6, 25], "600 K": [0.024, 0.24, 2.4, 22], "900 K": [0.02, 0.2, 2.0, 18]}}, "undoped_seebeck_coefficient_microvolt_per_K": {"900 K": -524}, "undoped_seebeck_coefficient_with_scattering_by_density_of_states_microvolt_per_K": {"900 K": -712}, "undoped_seebeck_coefficient_by_axis_microvolt_per_K": {"a": {"900 K": -534}, "c": {"900 K": -503}}, "undoped_conductivity_over_relaxation_time_1e18_per_ohm_m_s": {"900 K": 0.0022}, "undoped_conductivity_over_relaxation_time_by_axis_1e18_per_ohm_m_s": {"a": {"900 K": 0.0023}, "c": {"900 K": 0.002}}, "undoped_carriers_of_each_sign_per_cm3": {"900 K": 1.4e+16}, "fermi_level_below_the_valence_band_top_eV": {"300 K": [-0.1, -0.04, 0.03, 0.14], "600 K": [-0.28, -0.16, -0.04, 0.12], "900 K": [-0.49, -0.31, -0.13, 0.08]}, "conductivity_mass_in_electron_masses": {"300 K": [1.1, 1.1, 1.1, 1.2], "600 K": [1.2, 1.2, 1.2, 1.3], "900 K": [1.4, 1.4, 1.4, 1.5]}, "seebeck_mass_in_electron_masses": {"300 K": [2.5, 2.5, 2.7, 2.9], "600 K": [2.8, 2.8, 2.9, 3.0], "900 K": [2.9, 2.9, 2.9, 2.8]}, "highest_power_factor_over_relaxation_time_1e10_W_per_m_K2_s": {"300 K": 19, "600 K": 47, "900 K": 67}, "doping_at_that_power_factor_per_cm3": {"300 K": 5e+20, "600 K": 1e+21, "900 K": 1e+21}, "seebeck_coefficient_at_that_power_factor_microvolt_per_K": {"300 K": 124, "600 K": 146, "900 K": 187}, "gap_of_these_bands_eV": 1.33}, "ground_state": {"method": "r²SCAN", "program": "dft", "energy_above_hull_meV_per_atom": 16, "magnetic_order": "none"}, "notes_on_the_results": {"notes": ["The bands are r²SCAN's, corrected by a fit to HSE06's own levels at 45 k-points. Near the edges the fit misses a point that is left out of it by about 3 meV, on average.", "The bands have a gap of 1.33 eV, against a gap of 0.47 eV in r²SCAN with spin–orbit coupling.", "Within 0.3 eV of their top, the valence bands have maxima at Γ (one valley), at Γ (one valley, 0.03 eV lower), at Γ (one valley, 0.08 eV lower) and at the zone-boundary point k = (0.5, 0.5, 0.5) (2 valleys, with one spin, 0.24 eV lower). Here k is in the reciprocal axes of the conventional cell. Valleys with a barrier of under 15 meV between them count as one. Where the coupling parts the spins, a valley that is named for a point may lie beside it.", "At 900 K and light doping, the undoped crystal's own electrons and holes shrink the second set's values, which then hang on the gap.", "The undoped values hang on the gap, and the coefficient above all on the assumption that electrons and holes have the same relaxation time. At 900 K they hold only for a perfect crystal, since a real one's defects can outnumber so few carriers. At 900 K the coefficient can be tens of μV/K off, since the sums count no state over 18 kT from the Fermi level. At 300 and 600 K the gap is too wide for the sums to give them.", "The highest power factor is sought among the dopings of 10¹⁷ to 10²¹ per cm³ that give the coefficient the carriers' own sign, and leave the Fermi level within 0.5 eV of the gap. At 600 and 900 K it is still rising at one of those limits."]}, "run_times": {"this_property": ["r²SCAN+SOC single point with band energies, 6 runs (8 atoms, 5×5×5 k-mesh): from 11 s (bands at 6 k-points) to 28 s (bands at 109 k-points) on 16 vCPUs (AMD EPYC), summing to 1.8 min.", "Gaussian-process model of a hybrid's correction to the bands, 3 runs: 1 to 2 s each on 4 vCPUs (AMD EPYC), summing to 5 s.", "HSE06+SOC single point with band energies, 2 runs (8 atoms, 3×3×3 k-mesh, light settings): 97 s (bands at 17 k-points) and 2.4 min (bands at 22 k-points) on 16 vCPUs (AMD EPYC).", "BoltzTraP2, band interpolation and Boltzmann transport (8 atoms, 10 bands, 259 irreducible k-points): 18 s on 4 vCPUs (AMD EPYC).", "BoltzTraP2, band interpolation and search for valleys (8 atoms, 10 bands, 259 irreducible k-points): 15 s on 4 vCPUs (AMD EPYC).", "Together these used 94 vCPU-minutes."]}}